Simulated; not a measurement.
{"formula": "CuInZrSe3", "space_group": "Cmcm", "property": "point defect", "of": {"defect": "In vacancy"}, "method": {"name": "DD-RSH-CAM supercell at one k-point, with the atoms held where r²SCAN left them after a search in PBEsol, and corrected for its size", "program": "VASP 6.6.1, with our DFT code for the band gap and the permittivities, and pydefect 0.10.1 for the correction"}, "notes": ["Charges from +1 to −1 were calculated, in a supercell of 60 atoms whose images lie 10.1 Å apart. There, at one mean-value k-point, away from Γ, VASP relaxed five defect structures with PBEsol, and then, with r²SCAN, the best at each charge that the defect held. A relaxation stops, often at its first step in the second functional, once it is predicted to gain under 4 meV more in the first or 8 meV in the second, and that gain is counted. One that runs out of steps may have up to 50 meV left. The size correction (after Kumagai and Oba) uses a static permittivity of 40 to 75 by axis, from our DFT code's perturbation theory with r²SCAN. That functional gives this crystal a direct gap of only 0.44 eV, so the permittivity is a rough one, from a coarse k-mesh that avoids the points of high symmetry.", "A shallow level's depth isn't the hybrid's own, since the model takes its mass and permittivity from the study in r²SCAN.", "The remaining notes are on the crystal's structure and ground state.", "r²SCAN puts Cu's and Ag's filled d levels too high, so such a compound's gap is typically 0.6 to 1.1 eV too narrow, and can close."], "caution": "Some of these results are doubtful; see the notes after them.", "values": {"host_band_gap_eV": 0.7, "stable_charges": [0, -1], "transition_levels": [{"charges": "0/-1", "above_valence_band_eV": 0.0, "below_conduction_band_eV": 0.7, "kind": "shallow acceptor"}]}, "structure": {"cell": {"a": 3.845, "b": 14.425, "c": 10.137}, "sites": [["Cu", "4c", 0, 0.4647, 0.25], ["In", "4c", 0, 0.749, 0.25], ["Zr", "4a", 0, 0, 0], ["Se", "4c", 0, 0.0691, 0.25], ["Se", "8f", 0, 0.3716, 0.0532]], "relaxed_in": "r²SCAN", "starting_structure": "a calculated one from the Alexandria database"}, "ground_state": {"method": "r²SCAN", "program": "our DFT code", "energy_above_hull_meV_per_atom": 51, "magnetic_order": "none"}, "notes_on_the_results": {"notes": ["Those differ slightly, which adds to the error of any difference between the runs, and can by itself fail a check.", "VASP then ran DD-RSH-CAM on two of the defect's structures and on the perfect cell, with the atoms held. Those are the states that were stable in r²SCAN or might become so, and the hybrid hasn't tested any other charge. The valence-band top is the perfect cell's highest level, moved by r²SCAN's step from its k-point to the true top, and the gap of 0.7 eV is DD-RSH-CAM's by our DFT code. DD-RSH-CAM's share of exact exchange falls from 100% at short range to 7% at long range, which is the inverse of the crystal's electronic permittivity, and is half way between at 0.4 Å. Where a band edge is made of d levels whose shell isn't full, DD-RSH-CAM's gap can be far too wide: by 1 to 3 eV in the monoxides from MnO to NiO (Liu et al., 2020, J. Phys.: Condens. Matter 32, 015502). In our tests it is 0.7 eV too wide in TiO₂, whose shell is empty, and in LiCoO₂, whose cobalt has no moment, it is 6.5 eV where HSE06 gives 4.2. In our tests DD-RSH-CAM gives Cu₂O its measured gap, but makes those of CuCl, CuBr and CuI 0.5 to 0.8 eV too wide.", "As the Fermi level rises through the gap, the defect's charge goes from 0 to −1. (0/−1) is shallow: no deeper state of its hole was found, and a hydrogen-like model with a calculated band mass of 0.28 free-electron masses binds it by under 0.01 eV. No positive state was found to be stable in the gap.", "Counting from the valence-band top, the study from r²SCAN's energies, in HSE06's gap of 0.8 eV, has (0/−1) shallow, under 0.01 eV from the valence-band top by a hydrogen-like model.", "At a charge of −1, its 8 nearest Se (at first 3.23 to 3.53 Å away) move by under 0.05 Å on average, its 2 nearest Cu (at first 3.66 Å away) move by under 0.05 Å on average, and its 2 nearest In (at first 3.84 Å away) move about 0.2 Å inwards.", "In DD-RSH-CAM some of the charge is in a band at a charge of 0, so that state is left out.", "These further numbers aren't settled. A state at a charge of 0 isn't counted, since some of the charge is in a band. If it is counted, then by DD-RSH-CAM's own states, at 0 and −1, (0/−1) lies 0.06 eV inside the valence band. The energy of so spread a hole depends on the cell. At its one k-point, the perfect crystal's highest filled level lies 0.22 eV below the valence-band top, and the hole gains up to 0.12 eV by exchange with itself."], "on_the_method": {"known_error": "This sort of defect wasn't checked systematically, but donors' levels deeper than 0.1 eV were 0.4 eV from measured ones on average, and anion vacancies' 0.2 eV."}}, "run_times": {"this_property": ["Our DFT code, r²SCAN DFPT permittivity and Born charges with their ground state (12 atoms, 144 k-points, further k-points of its own for the field's response): 75 s on 16 vCPUs (AMD EPYC).", "Our DFT code, RPA@r²SCAN dielectric matrix at one q-point with its ground state (12 atoms, 3 k-points, 1,173 empty bands, 150 eV screening cutoff): 25 s on 16 vCPUs (AMD EPYC).", "Our DFT code, DD-RSH-CAM single point, 2 runs (12 atoms, 81 k-points): 1.9 to 3.2 min each on 16 vCPUs.", "Our DFT code, DD-RSH-CAM's screened stand-in single point with band energies (12 atoms, 81 k-points, bands at 4 k-points): 3.6 min on 16 vCPUs (AMD EPYC).", "Our DFT code, r²SCAN single point, 2 runs (12 atoms): 12 s (48 k-points) and 21 s (144 k-points) on 4 vCPUs (AMD EPYC).", "Our DFT code, HSE06 single point with band energies (12 atoms, 81 k-points, bands at 4 k-points): 4.2 min on 16 vCPUs (AMD EPYC).", "Our DFT code, HSE06 single point (12 atoms, 81 k-points): 1.8 min on 16 vCPUs (AMD EPYC).", "Our DFT code, r²SCAN single point with band energies (12 atoms, 80 k-points, bands at 4 k-points): 17 s on 4 vCPUs (AMD EPYC).", "Our DFT code, r²SCAN DFPT permittivity and Born charges with their ground state (12 atoms, 48 k-points): 4.4 min on 16 vCPUs (AMD EPYC).", "Our DFT code, r²SCAN DFPT Γ-point phonons with their ground state (12 atoms, 48 k-points): 22 min on 16 vCPUs (AMD EPYC).", "pydefect, finite-size charge corrections, 5 runs: 2 to 3 s each on 4 vCPUs (AMD EPYC), summing to 12 s.", "Its runs, timed or not, include those on the perfect crystal, and the semilocal search for the defect's structures."]}}